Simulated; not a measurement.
{"formula": "C32H34Cl4O6W2", "space_group": "P-1", "property": "orbital make-up of the electronic states", "method": {"name": "r²SCAN+rVV10, with Löwdin's projections of the states", "program": "our DFT code", "known_error": "In our tests on 61 crystals, our DFT code and VASP agreed within 0.05 eV on a centre and 1 point on a share nine times in ten, but another choice of orbitals often changes a share by 10 to 60% of itself, and typically moves a centre by 0.1 eV, or by 0.3 for an early metal's d and 0.7 for a metal's p."}, "notes": ["Our DFT code projects the states on free atoms' orbitals, made orthogonal by Löwdin's method, and our own script averages over energy, so counts and shares are approximate.", "A shell's centre is the mean energy of the middle 80% of its filled states, over all its element's atoms, and its marks are the means around their 10% and 90% points. Its count includes its share of the bonds, so a formally empty shell has one too.", "What a shell has below the lowest energy that is counted, as in the 2s bands of N, O and F, is left out, so its count can be short.", "Energies are from the valence-band top, and states are counted down to −12 eV. A shell may have gaps between its marks, so its centre is a mean and needn't be a level. Weight in a distant band can pull a mark far out, and the centre too.", "The shares of the highest filled and the lowest empty state are means over any states that are degenerate with them. Those within 0.3 eV can differ, since a flatter band nearby can outweigh that state.", "The rest of the states lies in shells that aren't named, such as most elements' outer s, or in no orbital, as between the atoms. Most metals' empty p shells aren't projected on, so their neighbours' counts and shares take in part of that weight.", "These states are calculated without spin–orbit coupling, which would split W 5d.", "The remaining notes are on the crystal's structure and ground state.", "In a crystal of molecules, the gap in r²SCAN+rVV10 was typically 35 to 45% narrower than by G₀W₀ in our tests."], "values": {"filled_shells": {"W 5d": {"electrons_per_atom": 4.7, "centre_eV": -3.46, "lower_mark_eV": -8.0, "upper_mark_eV": -0.4}, "H 1s": {"electrons_per_atom": 0.6, "centre_eV": -5.76, "lower_mark_eV": -9.6, "upper_mark_eV": -3.4}, "C 2p": {"electrons_per_atom": 2.8, "centre_eV": -5.62, "lower_mark_eV": -8.8, "upper_mark_eV": -2.2}, "O 2p": {"electrons_per_atom": 4.4, "centre_eV": -6.88, "lower_mark_eV": -9.6, "upper_mark_eV": -3.9}, "Cl 3p": {"electrons_per_atom": 5.0, "centre_eV": -3.96, "lower_mark_eV": -7.0, "upper_mark_eV": -2.8}}, "shares_within_0.3_eV_of_the_valence_band_top_percent": {"C 2p": 61, "W 5d": 25, "O 2p": 11, "H 1s": 1, "the rest": 3}, "shares_within_0.3_eV_of_the_conduction_band_bottom_percent": {"C 2p": 63, "O 2p": 23, "W 5d": 6, "H 1s": 1, "the rest": 7}, "shares_of_the_highest_filled_state_percent": {"C 2p": 62, "W 5d": 26, "O 2p": 8, "the rest": 2}, "shares_of_the_lowest_empty_state_percent": {"C 2p": 64, "O 2p": 19, "W 5d": 7, "H 1s": 1, "the rest": 9}}, "structure": {"cell": {"a": 6.549, "b": 11.34, "c": 11.475, "alpha": 88.45, "beta": 84.5, "gamma": 85.25}, "sites": [["W", "2i", 0.0946, 0.2522, 0.2229], ["H", "2i", -0.0286, 0.1109, 0.7802], ["H", "2i", 0.1415, 0.7526, 0.1558], ["H", "2i", 0.1851, 0.3658, 0.4993], ["H", "2i", 0.252, 0.4873, 0.4083], ["H", "2i", 0.2031, 0.1603, 0.5108], ["H", "2i", 0.2989, 0.0304, 0.4366], ["H", "2i", 0.3139, 0.5385, 0.2194], ["H", "2i", 0.3327, 0.8055, 0.9898], ["H", "2i", 0.3752, 0.484, 0.077], ["H", "2i", 0.3584, 0.9933, 0.828], ["H", "2i", 0.4333, 0.9592, 0.2658], ["H", "2i", 0.4419, 0.4021, 0.4794], ["H", "2i", 0.4997, 0.3183, 0.9737], ["H", "2i", 0.3998, -0.0016, 0.1179], ["H", "2i", 0.4141, 0.1743, 0.9781], ["H", "2i", 0.4273, 0.5015, 0.8306], ["H", "2i", 0.4684, 0.1175, 0.5], ["C", "2i", 0.0139, 0.0432, 0.0371], ["C", "2i", 0.051, 0.7935, 0.2303], ["C", "2i", 0.0308, 0.6623, 0.9093], ["C", "2i", 0.042, 0.121, 0.1056], ["C", "2i", 0.0909, 0.8538, 0.6862], ["C", "2i", 0.0998, 0.6282, 0.6915], ["C", "2i", 0.3026, 0.3974, 0.435], ["C", "2i", 0.3307, 0.1209, 0.4528], ["C", "2i", 0.3457, 0.3173, 0.3331], ["C", "2i", 0.3616, 0.1908, 0.3417], ["C", "2i", 0.3949, 0.3513, 0.2129], ["C", "2i", 0.4146, 0.4747, 0.167], ["C", "2i", 0.4203, 0.146, 0.2273], ["C", "2i", 0.4379, 0.2451, 0.1469], ["C", "2i", 0.4752, 0.0204, 0.1944], ["C", "2i", 0.5079, 0.233, 0.0198], ["O", "2i", 0.0962, 0.6144, 0.9893], ["O", "2i", 0.1835, 0.9217, 0.6318], ["O", "2i", 0.2157, 0.5604, 0.6422], ["Cl", "2i", 0.1878, 0.7614, 0.3566], ["Cl", "2i", 0.1924, 0.2654, 0.7556]], "relaxed_in": "r²SCAN+rVV10", "starting_structure": "a measured one from the Crystallography Open Database"}, "ground_state": {"method": "r²SCAN+rVV10", "program": "our DFT code", "energy_above_hull_meV_per_atom": 262, "magnetic_order": "none"}, "run_times": {"this_property": ["Our DFT code, r²SCAN+rVV10 single point with density of states (78 atoms, 36 k-points, 225-point k-mesh for the density of states): 3.9 min on 16 vCPUs (AMD EPYC)."]}}